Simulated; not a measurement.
{"formula": "La8Ir5Ag", "space_group": "I-4", "property": "electric field gradients and quadrupole couplings", "method": {"name": "r²SCAN", "program": "dft", "known_error": "These runs use's own PAW data, which differ from the ground state's."}, "notes": ["The gradients are for atoms at rest. Vzz is the tensor's principal value of largest size. A coupling is the size of eQVzz/h, for the isotope's tabulated quadrupole moment Q (Stone, IAEA, INDC(NDS)-0833, 2021). A site's number counts its element's sites in the structure's order.", "Spin–orbit coupling is left out, which can move the gradients at and beside Ir. In our tests it moved some heavy elements' by next to nothing, and Bi's in Bi₂Se₃ by over half."], "caution": "Some of these results are doubtful; see the notes after them.", "structure": {"cell": {"a": 9.156, "c": 8.926}, "sites": [["La", "8g", 0.0555, 0.2999, 0.9257], ["La", "8g", 0.0634, 0.1806, 0.3249], ["Ir", "2a", 0, 0, 0], ["Ir", "8g", 0.1359, 0.2448, 0.6234], ["Ag", "2c", 0, 0.5, 0.25]], "relaxed_in": "r²SCAN", "starting_structure": "a calculated one from the Alexandria database"}, "values": {"sites": {"La1": {"Vzz_1e21_V_per_m2": 3.88, "asymmetry": 0.98, "isotope": "139La", "quadrupole_coupling_size_MHz": 19.3, "highest_NQR_line_MHz": 3.71}, "La2": {"Vzz_1e21_V_per_m2": -5.75, "asymmetry": 0.3, "isotope": "139La", "quadrupole_coupling_size_MHz": 28.6, "highest_NQR_line_MHz": 6.08}, "Ir1": {"Vzz_1e21_V_per_m2": -28.1, "asymmetry": 0.0, "Vzz_axis": "along c", "isotope": "191Ir", "quadrupole_coupling_size_MHz": 554, "highest_NQR_line_MHz": 277}, "Ir2": {"Vzz_1e21_V_per_m2": -30.4, "asymmetry": 0.36, "Vzz_axis": "at right angles to c", "isotope": "191Ir", "quadrupole_coupling_size_MHz": 599, "highest_NQR_line_MHz": 306}, "Ag": {"Vzz_1e21_V_per_m2": -8.47, "asymmetry": 0.0}}}, "ground_state": {"method": "r²SCAN", "program": "dft", "energy_above_hull_meV_per_atom": 9, "magnetic_order": "none"}, "notes_on_the_results": {"notes": ["By Löwdin's projections in the DFT code, Ir1's d orbitals hold 8.17 electrons, and dxy + dx²−y² − (dxz + dyz)/2 − dz² is −0.05, with z along the axis of Vzz; Ir2's d orbitals hold 8.16 electrons, and dxy + dx²−y² − (dxz + dyz)/2 − dz² is −0.06, with z along the axis of Vzz. These counts move charge from anions to cations, so they compare only between sites with like neighbours, and to about 0.03 electron. A positive imbalance makes Vzz more positive, but uneven p orbitals, which aren't counted, often outweigh it.", "The gradient at Ir1 and Ir2 is less sure than the known error says.", "At La1, La2 and Ag, a coarser mesh of k-points may change the gradient by up to a quarter, or by 0.04 × 10²¹ V/m² where it is small.", "Where the asymmetry is near 1, Vzz's sign and axis say little."]}, "run_times": {"this_property": ["r²SCAN single point with electric field gradients (14 atoms, 500 k-points): 3.7 min on 4 vCPUs (Intel Xeon).", "r²SCAN single point with electric field gradients on a coarser k-mesh as a check (14 atoms, 256 k-points): 2.5 min on 4 vCPUs (Intel Xeon).", "r²SCAN single point (14 atoms, 256 k-points): 26 s on 16 vCPUs (AMD EPYC).", "Together these used 32 vCPU-minutes."]}}